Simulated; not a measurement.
{"formula": "Ba4Nb2O9", "space_group": "P-3m1", "property": "refractive index and optical absorption", "method": {"name": "r²SCAN by independent particles, moved to HSE06's gap, without excitons, local fields, phonons or spin–orbit coupling", "program": "dft", "known_error": "In our tests on 54 crystals with direct gaps over 1.2 eV, it missed the refractive index measured below the gap by 3% on average, while Abbe numbers were about a quarter too high, and absorption near the edge was often only half the measured."}, "notes": ["The onsets share the error of HSE06's gap. In our tests on 35 oxides of early transition metals to which it gave over 4 eV, HSE06's gap was always wider than the measured one, mostly an edge of absorption, by 1.0 eV on average.", "The remaining notes are on the crystal's structure and ground state.", "In a wide-gap oxide of Ti, V, Nb, Ta, Mo or W, the gap in r²SCAN is typically 0 to 15% below the measured edge of absorption, by our tests."], "caution": "The crystal's structure or ground state is in some doubt; see the notes after the results.", "values": {"refractive_index_at_long_wavelengths": 2.0, "electronic_permittivity": 4.02, "refractive_index_at_589_nm": 2.05, "refractive_index_at_589_nm_by_polarisation": {"across c": 2.06, "along c": 2.02}, "birefringence_at_long_wavelengths": 0.039, "birefringence_at_589_nm": 0.042, "abbe_number": 31, "onset_of_direct_absorption_at_1_per_μm_eV": 4.81, "onset_above_band_gap_eV": 0.32, "onset_of_direct_absorption_at_10_per_μm_eV": 4.97, "direct_absorption_at_589_nm_per_μm": 0, "efficiency_of_an_ideal_solar_cell_0.5_μm_thick_by_direct_absorption_percent": 0.0}, "structure": {"cell": {"a": 5.941, "c": 8.32}, "sites": [["Ba", "1a", 0, 0, 0], ["Ba", "1b", 0, 0, 0.5], ["Ba", "2d", "1/3", "2/3", 0.2539], ["Nb", "2d", "1/3", "2/3", 0.8375], ["O", "3e", 0.5, 0, 0], ["O", "6i", 0.1747, 0.8253, 0.7251]], "relaxed_in": "r²SCAN", "starting_structure": "a calculated one from the Materials Project"}, "ground_state": {"method": "r²SCAN", "program": "dft", "energy_above_hull_meV_per_atom": 26, "magnetic_order": "none"}, "notes_on_the_results": {"notes": ["Every transition is moved up by 1.00 eV, which makes the least direct gap 4.54 eV, as in HSE06. The band gap in HSE06 is 4.49 eV, and without phonons nothing is absorbed between the two.", "The transition across r²SCAN's least direct gap, at Γ, is forbidden or nearly so: its Kane energy 2|p|²/m is under 0.01 eV. The first transition at that point whose mean Kane energy is 1 eV or more lies 0.38 eV higher.", "The polarisations' onsets lie close together: their spread, from where one reaches 1 per μm to where all do, is 0.05 eV.", "Up to 12 eV, the mean ε₂, smoothed, has peaks of 5.4 at 6.4 eV and 6.2 at 9.2 eV.", "The remaining notes are on the crystal's structure and ground state.", "The crystal lies 26 meV per atom above another structure of this formula, one from the Materials Project in space group P6_3/m."]}, "run_times": {"this_property": ["HSE06 single point with band energies (15 atoms, 36 k-points, bands at 4 k-points): 19 s on 16 vCPUs (AMD EPYC).", "r²SCAN single point with independent-particle optics, 2 runs (15 atoms, 100 k-points): 15 s (1 k-point for the optics, 59 empty bands) and 7.2 min (82 empty bands) on 4 vCPUs (AMD EPYC).", "Together these used 35 vCPU-minutes."]}}